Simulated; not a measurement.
{"formula": "RhSb3", "space_group": "Im-3", "property": "relaxed structure and ground state", "method": {"name": "r²SCAN-L", "program": "VASP 6.6.1", "in_general": "The crystal is relaxed with density functional theory in VASP, a plane-wave PAW code, using r²SCAN-L, a meta-GGA functional that takes the density's Laplacian in place of the orbitals' kinetic energy, with spin. DFT starts from a learned potential's guess (PET-MAD or PET-OMat) where that lies near the starting structure, and from the starting structure too where the guess goes far. A few collinear magnetic orders are tried wherever a moment survives, and the relaxation keeps the starting symmetry unless such an order lowers it. All this is at 0 K, for perfectly ordered crystals, without zero-point energy, spin–orbit coupling, a Hubbard U or long-range dispersion forces. VASP gives the energies, forces and stresses, and our own optimiser moves the atoms and the cell, with the stress corrected for the finite cutoff. With moments it converges badly in VASP at these settings. In our tests on 16 small magnets a tenth of its runs failed, and only four crystals had a result after four or more hours on 16 CPUs. Four elements that it doesn't take here converged in it to energies that seem too low by over 0.1 eV per atom, and a compound could do the same.", "caveats": ["In our tests this functional took one or more elements, which it isn't run on, to energies that seem too low by over 0.1 eV per atom. A compound could do the same."]}, "structure": {"cell": {"a": 9.37}, "sites": [["Rh", "8c", 0.25, 0.25, 0.25], ["Sb", "24g", 0, 0.1539, 0.3403]], "relaxed_in": "r²SCAN-L", "starting_structure": "a measured one from the Crystallography Open Database", "before_relaxation": {"space_group": "Im-3", "cell": {"a": 9.232}, "sites": [["Rh", "8c", 0.25, 0.25, 0.25], ["Sb", "24g", 0, 0.1517, 0.342]]}}, "values": {"volume_Å3_per_atom": 25.71, "density_g_per_cm3": 7.56, "formation_energy_eV_per_atom": -0.378, "band_gap_eV": 0.0, "magnetic_order": "none"}, "measured": ["Measured at an unlisted temperature: a = 9.232 Å (Acta Chemica Scandinavica A 28, 99, 1974; COD 9015265). The relaxed volume is 4.5% larger. In the measured cell, the relaxed fractional coordinates put every atom within 0.03 Å of its measured place."], "notes_on_the_results": {"notes": ["Relaxed RhSb₃: space group Im-3, 16 atoms in the primitive cell, 25.71 Å³ per atom, 7.56 g/cm³", "Neighbours: Rh has 6 Sb at 2.65 Å [octahedron, angles 85 to 95°]. Sb has 2 Rh at 2.65 Å and 2 Sb at 2.88 and 2.99 Å.", "Formation energy: −0.378 eV per atom, from fcc Rh (space group Fm-3m) and rhombohedral Sb (space group R-3m).", "Magnetism: no moments survive from a start with parallel spins.", "Band gap (r²SCAN-L): none, or under 0.05 eV, as the valence and conduction bands touch or nearly do. They are at most 0.01 eV apart, and the search goes no further. The density of states at the Fermi level, averaged over about 0.1 eV, is under 0.02 per eV per atom."]}, "run_times": {"this_calculation": ["VASP, r²SCAN-L single point (16 atoms, 3×3×3 k-mesh, spin-polarised, light settings): 16 min on 4 vCPUs (AMD EPYC).", "VASP, r²SCAN-L single point (16 atoms, 5×5×5 k-mesh): 19 min on 16 vCPUs (Intel Xeon).", "The learned potential PET-OMat, finite-difference Hessian to precondition DFT's relaxation (16 atoms): 13 s on 4 vCPUs (AMD EPYC).", "VASP, r²SCAN-L relaxation (16 atoms, 4×4×4 k-mesh, 4 steps): 47 min on 16 vCPUs (AMD EPYC).", "VASP, r²SCAN-L single point with band energies (16 atoms, 5×5×5 k-mesh, bands at 85 k-points): 30 min on 16 vCPUs (AMD EPYC).", "Together these used 27 vCPU-hours."]}}